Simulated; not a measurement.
{"formula": "Ag2BiGeS4", "space_group": "Pmn2_1", "property": "plasma frequency and Fermi velocity", "method": {"name": "r²SCAN+rVV10", "program": "The DFT code and BoltzTraP2 26.3.1", "known_error": "In our tests on 28 metals, its plasma frequencies missed the measured ones by 13% in the median and were mostly too high, most of all in the magnets Fe and FeSn, at 1.7 and 2.6 times the measured."}, "notes": ["BoltzTraP2 interpolated the bands from 702 irreducible k-points. The sums over the Fermi surface are at 300 K, without spin–orbit coupling. The plasma frequency is Drude's, unscreened. All electrons are taken to have one mean free path λ, which isn't calculated. Correlations that make electrons heavier are left out."], "caution": "The crystal's structure or ground state is in some doubt; see the notes after the results.", "values": {"plasma_frequency_eV": 2.31, "rms_fermi_velocity_1e5_m_per_s": 5.36, "resistivity_times_mean_free_path_1e-16_ohm_m2": 52.0, "lowest_plasma_frequency_eV": 0.33, "highest_plasma_frequency_eV": 3.8, "resistivity_times_mean_free_path_along_best_axis_1e-16_ohm_m2": 19.5, "resistivity_times_mean_free_path_along_worst_axis_1e-16_ohm_m2": null}, "structure": {"cell": {"a": 9.019, "b": 6.349, "c": 6.478}, "sites": [["Ag", "4b", 0.2393, 0.1286, 0], ["Bi", "2a", 0, 0.6831, -0.0205], ["Ge", "2a", 0, 0.3692, 0.4644], ["S", "2a", 0, 0.294, 0.1208], ["S", "2a", 0, 0.7177, 0.4866], ["S", "4b", 0.2083, 0.2447, 0.6065]], "relaxed_in": "r²SCAN+rVV10", "starting_structure": "a calculated one from the Alexandria database"}, "ground_state": {"method": "r²SCAN+rVV10", "program": "dft", "energy_above_hull_meV_per_atom": 119, "magnetic_order": "none"}, "notes_on_the_results": {"notes": ["The plasma frequency is 3.80 eV along c, 1.22 along a and 0.33 along b, with a root mean square of 2.31. On their own k-mesh, these sums have 0.16 states per eV and atom at the Fermi level.", "The resistivity times λ is 19.5 × 10⁻¹⁶ Ω m² along c, 168 along a and 2000 along b, with a harmonic mean of 52.0. A product of over 999 isn't given as a value, since it is only rough, and the k-mesh's noise can make it far too low.", "The remaining notes are on the crystal's structure and ground state.", "The crystal's relaxation moved far from the starting structure.", "Spin–orbit coupling takes the ground state's density of states at the Fermi level from 0.17 to 0.20 per eV per atom."]}, "run_times": {"this_property": ["r²SCAN+rVV10 single point with band energies, 7 runs (16 atoms, 108 k-points): from 26 s (bands at 45 k-points) to 81 s (bands at 320 k-points) on 16 vCPUs (Intel Xeon), summing to 6.1 min.", "BoltzTraP2, band interpolation and Boltzmann transport, 4 runs (16 atoms, 4 bands): from 2 s (45 irreducible k-points) to 4 s (702 irreducible k-points) on 4 vCPUs (Intel Xeon), summing to 10 s.", "Together these used 98 vCPU-minutes."]}}